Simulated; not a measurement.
{"formula": "Ba2PdAl", "space_group": "R3m", "property": "plasma frequency and Fermi velocity", "method": {"name": "r²SCAN+rVV10", "program": "The DFT code and BoltzTraP2 26.3.1", "known_error": "In our tests on 28 metals, its plasma frequencies missed the measured ones by 13% in the median and were mostly too high, most of all in the magnets Fe and FeSn, at 1.7 and 2.6 times the measured."}, "notes": ["BoltzTraP2 interpolated the bands from 438 irreducible k-points. The sums over the Fermi surface are at 300 K, without spin–orbit coupling. The plasma frequency is Drude's, unscreened. All electrons are taken to have one mean free path λ, which isn't calculated. Correlations that make electrons heavier are left out.", "These are the figures of the magnetic order that is given, and can change much with that order.", "The remaining notes are on the crystal's structure and ground state.", "r²SCAN+rVV10 can give a metal moments that are too large, or that the real one lacks, and can choose the wrong order."], "caution": "The crystal's structure or ground state is in some doubt; see the notes after the results.", "structure": {"cell": {"a": 4.472, "c": 26.468}, "sites": [["Ba", "3a", 0, 0, 0], ["Ba", "3a", 0, 0, 0.1713], ["Pd", "3a", 0, 0, 0.4189], ["Al", "3a", 0, 0, 0.7524]], "relaxed_in": "r²SCAN+rVV10", "starting_structure": "a calculated one from the Alexandria database"}, "values": {"plasma_frequency_eV": 2.85, "rms_fermi_velocity_1e5_m_per_s": 3.97, "resistivity_times_mean_free_path_1e-16_ohm_m2": 27.8, "lowest_plasma_frequency_eV": 1.98, "highest_plasma_frequency_eV": 3.19, "resistivity_times_mean_free_path_along_best_axis_1e-16_ohm_m2": 22.7, "resistivity_times_mean_free_path_along_worst_axis_1e-16_ohm_m2": 50.5, "spin_polarisation_of_current_percent": -25}, "ground_state": {"method": "r²SCAN+rVV10", "program": "dft", "energy_above_hull_meV_per_atom": 38, "magnetic_order": "ferromagnetic", "kind_of_order_is_decided_in_this_method": false}, "notes_on_the_results": {"notes": ["The plasma frequency is 3.19 eV in the ab plane and 1.98 along c, with a root mean square of 2.85.", "The resistivity times λ is 22.7 × 10⁻¹⁶ Ω m² in the ab plane and 50.5 along c, with a harmonic mean of 27.8.", "The mean plasma frequency is 1.74 eV for the majority spin and 2.25 eV for the minority spin, which add in squares. In these sums the two spins have 0.22 and 0.53 states per eV and atom, with root-mean-square velocities of 4.54 and 3.72 × 10⁵ m/s. With one relaxation time, the current's spin polarisation is 25%, in favour of the minority spin.", "The remaining notes are on the crystal's structure and ground state.", "The magnetic order is undecided, since no order with opposed spins was tried."]}, "run_times": {"this_property": ["r²SCAN+rVV10 single point with band energies, 5 runs (4 atoms, 1,350 k-points, spin-polarised): from 18 s (bands at 66 k-points) to 30 s (bands at 320 k-points) on 16 vCPUs (AMD EPYC), summing to 2.1 min.", "BoltzTraP2, band interpolation and Boltzmann transport, 3 runs (4 atoms): from 5 s (6 bands, 66 irreducible k-points) to 6 s (7 bands, 144 irreducible k-points) on 4 vCPUs (AMD EPYC), summing to 16 s.", "Together these used 35 vCPU-minutes."]}}